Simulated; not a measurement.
{"material": "Na(110) on AlN(10−10) (wurtzite structure)", "family": "metal films on covalent crystals", "design": {"metal": "Na(110)", "substrate": "AlN(10-10)"}, "interface": "Na(110) on AlN(10−10) (wurtzite structure)", "metal_structure": "bcc", "model": "A clean film on a clean face, at 0 K. It is strained to a common cell with at least six of its atoms to a layer, and never to a smaller one or a multiple of that, even where the two lattices match, so it usually meets the face at many different sites. The work of adhesion is the work to part them, or twice the metal's surface energy if that is less. The contact angle follows from it by the Young–Dupré equation.", "method": "r²SCAN+rVV10 with PAW at 450 eV, in the DFT code. The learned potential PET-MAD searched for the face's reconstruction and the film's placing, and DFT relaxed the lowest that it found, with the ceramic's lower half held and the film's outer layers rigid. There is no dipole correction. Each material's crystal and surface energy, and an insulator's band edges, were calculated once beforehand, and aren't among this design's timed runs.", "check_against_measurements": {"summary": "This method failed its check. The work of adhesion was compared with published wetting, mostly read at second hand. Nearly all is of liquid drops, whose works were divided by 0.78, the median ratio of the liquids' measured tensions to the calculated surface energies. On 27 pairs, changes were 0.65 J/m² off, where 0.45 was allowed and predicting none gives 0.61, and the values were 0.7 J/m² too high on average, perhaps because the measured faces were oxidised. Changes of metal on one crystal were 0.44 off, against 0.70, and changes of crystal 0.92, against 0.36. The angle was not scored, and the height and the barrier are unchecked. Only six of the listed crystals were compared, and no film of Sb, Bi or a compound.", "properties": {}}, "known_limit": "The work to part is the strained film's, while the metal's surface energy is the unstrained one. The contact angle, the cap on the work of adhesion and any interface energy therefore mix the two, and may be biased where the strain changes the film's area by over 5%, as it does in this cell. The size of that bias wasn't calculated.", "caution": "Some of these results are doubtful; see the notes after them.", "work_of_adhesion_J_per_m2": 0.53, "work_to_part_J_per_m2": 0.97, "work_to_part_before_sides_relax_J_per_m2": 1.4, "work_to_part_by_PET_MAD_J_per_m2": 0.84, "given_back_as_sides_relax_J_per_m2": {"film": 0.21, "ceramic": 0.22}, "contact_angle_degrees": 0, "metal_surface_energy_J_per_m2": 0.26, "ceramic_surface_energy_mean_of_both_faces_J_per_m2": 2.61, "first_layer_above_highest_ceramic_atom_angstrom": 2.13, "first_layer_to_nearest_ceramic_atom": {"Na–Al": {"least_angstrom": 2.83, "mean_angstrom": 2.96, "film_atoms": 7, "film_atoms_near_the_least": 6, "near_means_within_angstrom": 0.35}, "Na–N": {"least_angstrom": 2.51, "mean_angstrom": 2.76, "film_atoms": 7, "film_atoms_near_the_least": 6, "near_means_within_angstrom": 0.35}}, "in_the_top_angstrom_of_a_cell_of_the_bare_face": "2 N and 2 Al", "area_angstrom2": 92.6, "film_principal_strains": [0.0425, 0.0126], "angle_as_laid_between_film_shortest_in_plane_bond_and_face_shortest_repeat_degrees": 34.5, "k_mesh": [4, 2, 1], "electron_barrier_with_HSE06_edges_eV": 2.26, "ceramic_HSE06_gap_on_its_mesh_eV": 5.63, "barrier_range_over_the_middle_atoms_eV": 0.45, "barrier_definition": "The bulk's HSE06 conduction edge, lined up on the electrostatic potential at the slab's middle atoms, less the slab's r²SCAN+rVV10 Fermi level. The range is the span of those atoms' line-ups. That span is between single sites of a thin, relaxed slab, and isn't the mean's error. In 173 test designs the innermost atoms alone moved the mean by at most about 0.25 eV.", "bulk_HSE06_and_r2SCAN_edges_seconds_on_16_CPUs": 20, "structure_relaxed_by_PET_MAD": {"cell_angstrom": [[-6.206, 0.0, 0.0], [-3.103, -14.918, 0.0], [0.0, 0.0, 31.163]], "elements": ["Al", "Al", "Al", "Al", "Al", "Al", "N", "N", "N", "N", "N", "N", "Al", "Al", "Al", "Al", "Al", "Al", "N", "N", "N", "N", "N", "N", "Al", "Al", "Al", "Al", "Al", "Al", "N", "N", "N", "N", "N", "N", "Al", "Al", "Al", "Al", "Al", "Al", "N", "N", "N", "N", "N", "N", "Al", "Al", "Al", "Al", "Al", "Al", "N", "N", "N", "N", "N", "N", "Al", "Al", "Al", "Al", "Al", "Al", "N", "N", "N", "N", "N", "N", "Al", "Al", "Al", "Al", "Al", "Al", "N", "N", "N", "N", "N", "N", "Al", "Al", "Al", "Al", "Al", "Al", "N", "N", "N", "N", "N", "N", "Na", "Na", "Na", "Na", "Na", "Na", "Na", "Na", "Na", "Na", "Na", "Na", "Na", "Na", "Na", "Na", "Na", "Na", "Na", "Na", "Na", "Na", "Na", "Na", "Na", "Na", "Na", "Na"], "positions_angstrom": [[-6.206, -4.846, 5.695], [-3.103, -14.791, 5.695], [-3.103, -4.846, 5.695], [-6.206, -14.791, 5.695], [-6.206, -9.819, 5.695], [-3.103, -9.819, 5.695], [-6.206, -8.07, 5.5], [-6.206, -3.097, 5.5], [-3.103, -8.07, 5.5], [-3.103, -3.097, 5.5], [-6.206, -13.042, 5.5], [-3.103, -13.042, 5.5], [-4.654, -7.486, 6.265], [-4.654, -2.513, 6.265], [-7.757, -7.486, 6.265], [-1.551, -2.513, 6.265], [-4.654, -12.459, 6.265], [-7.757, -12.459, 6.265], [-4.654, -5.587, 6.333], [-4.654, -0.614, 6.333], [-1.551, -5.587, 6.333], [-1.551, -0.614, 6.333], [-4.654, -10.56, 6.333], [-7.757, -10.56, 6.333], [-4.654, -4.957, 8.169], [-7.757, -14.903, 8.169], [-1.551, -4.957, 8.169], [-4.654, -14.903, 8.169], [-4.654, -9.93, 8.169], [-7.757, -9.93, 8.169], [-4.654, -8.044, 8.143], [-4.654, -3.071, 8.143], [-7.757, -8.044, 8.143], [-1.552, -3.071, 8.143], [-4.654, -13.017, 8.143], [-7.757, -13.017, 8.143], [-6.206, -7.462, 9.022], [-6.206, -2.49, 9.022], [-3.103, -7.462, 9.022], [-3.103, -2.49, 9.022], [-6.206, -12.435, 9.022], [-3.103, -12.435, 9.022], [-6.206, -5.565, 9.022], [-6.206, -0.592, 9.022], [-3.103, -5.565, 9.022], [-3.103, -0.592, 9.022], [-6.206, -10.537, 9.022], [-3.103, -10.537, 9.022], [-6.206, -4.974, 10.816], [-6.203, 0.005, 10.826], [-3.105, -4.973, 10.815], [-3.105, 0.005, 10.825], [-6.204, -9.948, 10.82], [-3.104, -9.949, 10.82], [-6.205, -8.051, 10.836], [-6.204, -3.075, 10.834], [-3.102, -8.051, 10.837], [-3.104, -3.075, 10.834], [-6.202, -13.019, 10.842], [-3.103, -13.018, 10.844], [-4.654, -7.447, 11.684], [-4.654, -2.462, 11.677], [-1.551, -7.45, 11.683], [-1.551, -2.47, 11.67], [-4.654, -12.418, 11.702], [-7.754, -12.423, 11.698], [-4.654, -5.555, 11.721], [-4.653, -0.573, 11.748], [-1.552, -5.558, 11.72], [-1.551, -0.581, 11.735], [-4.654, -10.525, 11.736], [-7.756, -10.528, 11.726], [-4.656, -4.976, 13.524], [-4.652, 0.005, 13.582], [-1.553, -4.983, 13.522], [-1.549, -0.011, 13.548], [-4.652, -9.929, 13.543], [-7.754, -9.95, 13.527], [-4.653, -8.026, 13.534], [-4.653, -3.076, 13.519], [-7.756, -8.039, 13.54], [-1.55, -3.086, 13.512], [-4.65, -13.018, 13.563], [-7.752, -13.009, 13.551], [-6.203, -7.344, 14.288], [-6.215, -2.399, 14.244], [-3.105, -7.344, 14.285], [-3.093, -2.399, 14.237], [-6.205, -12.312, 14.317], [-3.095, -12.31, 14.306], [-6.208, -5.524, 14.437], [-6.207, -0.595, 14.458], [-3.106, -5.525, 14.439], [-3.097, -0.596, 14.462], [-6.204, -10.488, 14.449], [-3.099, -10.489, 14.445], [-7.792, -5.225, 16.374], [-4.69, -5.193, 16.379], [-7.745, -9.495, 16.304], [-4.635, -10.317, 16.402], [-7.648, -12.609, 17.406], [-4.633, -14.831, 16.362], [-4.635, -0.954, 16.487], [-1.036, -2.011, 19.491], [-4.111, -3.905, 19.698], [-7.21, -6.124, 19.805], [-4.135, -8.107, 19.436], [-7.27, -10.215, 19.929], [-4.302, -12.528, 19.66], [-7.264, -14.795, 19.992], [-7.258, -3.968, 22.687], [-4.155, -6.099, 22.687], [-7.258, -8.23, 22.687], [-4.155, -10.361, 22.687], [-7.258, -12.492, 22.687], [-4.155, -14.624, 22.687], [-4.155, -1.837, 22.687], [-1.052, -1.837, 25.663], [-4.155, -3.968, 25.663], [-7.258, -6.099, 25.663], [-4.155, -8.23, 25.663], [-7.258, -10.361, 25.663], [-4.155, -12.492, 25.663], [-7.258, -14.624, 25.663]]}, "structure_relaxed_by_DFT": {"cell_angstrom": [[-6.206, 0.0, 0.0], [-3.103, -14.918, 0.0], [0.0, 0.0, 31.163]], "elements": ["Al", "Al", "Al", "Al", "Al", "Al", "N", "N", "N", "N", "N", "N", "Al", "Al", "Al", "Al", "Al", "Al", "N", "N", "N", "N", "N", "N", "Al", "Al", "Al", "Al", "Al", "Al", "N", "N", "N", "N", "N", "N", "Al", "Al", "Al", "Al", "Al", "Al", "N", "N", "N", "N", "N", "N", "Al", "Al", "Al", "Al", "Al", "Al", "N", "N", "N", "N", "N", "N", "Al", "Al", "Al", "Al", "Al", "Al", "N", "N", "N", "N", "N", "N", "Al", "Al", "Al", "Al", "Al", "Al", "N", "N", "N", "N", "N", "N", "Al", "Al", "Al", "Al", "Al", "Al", "N", "N", "N", "N", "N", "N", "Na", "Na", "Na", "Na", "Na", "Na", "Na", "Na", "Na", "Na", "Na", "Na", "Na", "Na", "Na", "Na", "Na", "Na", "Na", "Na", "Na", "Na", "Na", "Na", "Na", "Na", "Na", "Na"], "positions_angstrom": [[-6.206, -4.846, 5.695], [-3.103, -14.791, 5.695], [-3.103, -4.846, 5.695], [-6.206, -14.791, 5.695], [-6.206, -9.819, 5.695], [-3.103, -9.819, 5.695], [-6.206, -8.07, 5.5], [-6.206, -3.097, 5.5], [-3.103, -8.07, 5.5], [-3.103, -3.097, 5.5], [-6.206, -13.042, 5.5], [-3.103, -13.042, 5.5], [-4.654, -7.486, 6.265], [-4.654, -2.513, 6.265], [-7.757, -7.486, 6.265], [-1.551, -2.513, 6.265], [-4.654, -12.459, 6.265], [-7.757, -12.459, 6.265], [-4.654, -5.587, 6.333], [-4.654, -0.614, 6.333], [-1.551, -5.587, 6.333], [-1.551, -0.614, 6.333], [-4.654, -10.56, 6.333], [-7.757, -10.56, 6.333], [-4.654, -4.957, 8.169], [-7.757, -14.903, 8.169], [-1.551, -4.957, 8.169], [-4.654, -14.903, 8.169], [-4.654, -9.93, 8.169], [-7.757, -9.93, 8.169], [-4.654, -8.044, 8.143], [-4.654, -3.071, 8.143], [-7.757, -8.044, 8.143], [-1.552, -3.071, 8.143], [-4.654, -13.017, 8.143], [-7.757, -13.017, 8.143], [-6.206, -7.462, 9.022], [-6.206, -2.49, 9.022], [-3.103, -7.462, 9.022], [-3.103, -2.49, 9.022], [-6.206, -12.435, 9.022], [-3.103, -12.435, 9.022], [-6.206, -5.565, 9.022], [-6.206, -0.592, 9.022], [-3.103, -5.565, 9.022], [-3.103, -0.592, 9.022], [-6.206, -10.537, 9.022], [-3.103, -10.537, 9.022], [-6.206, -4.974, 10.826], [-6.204, 0.005, 10.834], [-3.105, -4.973, 10.826], [-3.105, 0.004, 10.833], [-6.204, -9.948, 10.83], [-3.105, -9.95, 10.83], [-6.207, -8.049, 10.827], [-6.206, -3.075, 10.824], [-3.103, -8.05, 10.825], [-3.105, -3.074, 10.825], [-6.204, -13.018, 10.829], [-3.105, -13.017, 10.831], [-4.653, -7.453, 11.7], [-4.656, -2.471, 11.699], [-1.555, -7.46, 11.704], [-1.551, -2.478, 11.693], [-4.656, -12.426, 11.722], [-7.755, -12.429, 11.712], [-4.656, -5.561, 11.704], [-4.655, -0.581, 11.724], [-1.553, -5.566, 11.703], [-1.552, -0.588, 11.712], [-4.655, -10.532, 11.715], [-7.757, -10.534, 11.706], [-4.656, -4.994, 13.526], [-4.654, -0.01, 13.57], [-1.556, -5.004, 13.521], [-1.552, -0.026, 13.539], [-4.656, -9.952, 13.54], [-7.757, -9.976, 13.526], [-4.652, -8.046, 13.512], [-4.658, -3.094, 13.508], [-7.764, -8.06, 13.529], [-1.55, -3.104, 13.501], [-4.657, -13.035, 13.541], [-7.753, -13.026, 13.525], [-6.203, -7.384, 14.303], [-6.216, -2.435, 14.304], [-3.111, -7.388, 14.35], [-3.096, -2.437, 14.286], [-6.212, -12.359, 14.388], [-3.094, -12.353, 14.338], [-6.21, -5.562, 14.399], [-6.209, -0.615, 14.413], [-3.107, -5.555, 14.399], [-3.1, -0.622, 14.412], [-6.206, -10.516, 14.403], [-3.103, -10.525, 14.403], [-7.8, -5.163, 16.376], [-4.693, -5.331, 16.385], [-7.763, -9.542, 16.332], [-4.649, -10.44, 16.404], [-7.596, -12.638, 17.459], [-4.646, -14.863, 16.364], [-4.637, -0.896, 16.463], [-1.013, -2.108, 19.187], [-4.095, -3.896, 19.535], [-7.182, -6.193, 19.667], [-4.102, -8.042, 18.992], [-7.245, -10.172, 19.854], [-4.292, -12.566, 19.464], [-7.249, -14.888, 19.921], [-7.258, -3.986, 22.646], [-4.155, -6.117, 22.646], [-7.258, -8.248, 22.646], [-4.155, -10.379, 22.646], [-7.258, -12.51, 22.646], [-4.155, -14.641, 22.646], [-4.155, -1.854, 22.646], [-1.052, -1.854, 25.622], [-4.155, -3.986, 25.622], [-7.258, -6.117, 25.622], [-4.155, -8.248, 25.622], [-7.258, -10.379, 25.622], [-4.155, -12.51, 25.622], [-7.258, -14.641, 25.622]]}, "work_of_adhesion_is_capped": "The calculated work to part is larger than the metal's own work of cohesion, so the work of adhesion is the latter. The work to part is the interface's, and a margin of under about 0.1 J/m² doesn't settle which would break first.", "notes_on_the_results": {"warnings": ["The first layer's atoms have moved sideways against one another by 0.8 Å in rms, so that layer has turned or rearranged under the rest of the film, and the results are for that structure. In PET-MAD this placing takes 0.84 J/m² to part, against a median of 0.84 for all 16."]}, "run_times": ["search of a film's placings with PET-MAD (124 atoms): 107 s on 16 vCPUs (Intel Xeon).", "r²SCAN+rVV10 relaxation of a slab, 5 runs (28 to 124 atoms): 19 to 264 s each on 16 vCPUs (AMD EPYC, Intel Xeon).", "r²SCAN+rVV10 levels of a slab (124 atoms): 70 s on 16 vCPUs (Intel Xeon)."]}